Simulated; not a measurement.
{"formula": "MgCo4O8", "space_group": "C2/m", "property": "band gap", "method": {"name": "HSE06, without phonons or spin–orbit coupling", "program": "dft", "known_error": "In our tests on 44 magnetic insulators of 3d metals, HSE06 missed the measured gap, mostly an edge of absorption, by 0.7 eV on average, and was usually too wide."}, "notes": ["Whether the gap is direct is judged in the zone of the magnetic cell, which is twice as large as the crystal's primitive cell and folds its bands.", "The remaining notes are on the crystal's structure and ground state.", "r²SCAN+U can choose the wrong magnetic order, or give one to a crystal that really has none.", "With a U, an order of the d orbitals can distort a crystal far more than it really does."], "values": {"band_gap_eV": 2.36, "gap_type": "indirect", "least_direct_gap_eV": 2.41, "sizes_of_the_largest_moments_within_atomic_spheres_μB": {"Co": 1.0}}, "structure": {"cell": {"a": 9.672, "b": 5.593, "c": 5.794, "beta": 123.2}, "sites": [["Mg", "2a", 0, 0, 0], ["Co", "2c", 0, 0, 0.5], ["Co", "2d", 0, 0.5, 0.5], ["Co", "4f", 0.25, 0.25, 0.5], ["O", "4i", 0.2331, 0, 0.6928], ["O", "4i", 0.2616, 0, 0.2931], ["O", "8j", 0.0201, 0.2455, 0.295]], "relaxed_in": "r²SCAN+U (U = 2.3 eV on Co)", "starting_structure": "a calculated one from the Alexandria database"}, "ground_state": {"method": "r²SCAN+U", "program": "dft", "energy_above_hull_meV_per_atom": 97, "band_gap_eV": 1.39, "magnetic_order": "antiferromagnetic"}, "notes_on_the_results": {"notes": ["The remaining notes are on the crystal's structure and ground state.", "The crystal's structure is within 0.1 Å of space group R-3m.", "The crystal's relaxation began in space group R-3m with 13 atoms in the primitive cell, and didn't keep that symmetry."]}, "run_times": {"this_property": ["HSE06 single point with band energies (26 atoms, 32 k-points, bands at 5 k-points, spin-polarised): 3.5 min on 16 vCPUs (AMD EPYC)."]}}